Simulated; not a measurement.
{"formula": "In3Ga2Sn3", "space_group": "Immm", "property": "relaxed structure and formation energy", "method": {"name": "r²SCAN", "program": "dft", "known_error": "On alloys and other crystals with few anions or none in our tests, it missed measured formation enthalpies by 0.05 eV per atom and volumes by 1.5% on average. Its competing phases and elements may have used any of our builds. Put on one zero, their energies agreed within 0.13 meV per atom in nine of ten, but about one magnetic run in fifty ended in another state."}, "notes": ["DFT took every step of the relaxation. No distortion of lower symmetry was looked for, except any that an order of spins or orbitals brings, so the crystal may be unstable against one.", "The values with spin–orbit coupling rest on a further run, with no atom moved. All the others leave it out.", "The hull is built from a list of measured and predicted phases of these elements, in the same method. Most of those were relaxed by a learned potential and then loosely by DFT, which in a few left the potential's cell as it was.", "The states at the Fermi level are averaged over about 0.1 eV.", "A label such as In1 counts that element's sites, in the structure's order.", "The formation energy is relative to tetragonal In, α-Ga and grey Sn.", "Our list of phases has no other structure of this formula, so none was compared.", "r²SCAN puts grey tin, the reference for Sn, about 0.1 eV per atom too far below white tin, the metal (against the real difference in Mehl et al., arXiv:2010.07168). So a metal's formation energy can be about 0.1 eV too high for each Sn atom, as our fit to measured intermetallics also finds, with a wide scatter. That changes its energy above the hull only where elemental Sn is a competing phase."], "caution": "Some of these results are doubtful; see the notes after them.", "structure": {"cell": {"a": 4.786, "b": 4.936, "c": 16.69}, "sites": [["In", "2a", 0, 0, 0], ["In", "4j", 0.5, 0, 0.1337], ["Ga", "4i", 0, 0, 0.2478], ["Sn", "2c", 0.5, 0.5, 0], ["Sn", "4j", 0.5, 0, 0.3596]], "relaxed_in": "r²SCAN", "before_relaxation": {"source": "a calculated one from the Alexandria database", "space_group": "Immm", "cell": {"a": 4.951, "b": 4.969, "c": 16.464}, "sites": [["In", "2a", 0, 0, 0], ["In", "4j", 0.5, 0, 0.1331], ["Ga", "4i", 0, 0, 0.2477], ["Sn", "2c", 0.5, 0.5, 0], ["Sn", "4j", 0.5, 0, 0.3617]]}}, "values": {"formation_energy_eV_per_atom": 0.131, "energy_above_hull_meV_per_atom": 131, "cohesive_energy_eV_per_atom": 2.7, "band_gap_eV": 0.0, "states_at_fermi_level_per_eV_per_atom": 0.47, "unenhanced_sommerfeld_coefficient_mJ_per_K2_per_mol_of_atoms": 1.12, "density_g_per_cm3": 7.07, "volume_Å3_per_atom": 24.65, "magnetic_order": "none", "formation_energy_with_spin_orbit_eV_per_atom": 0.134, "band_gap_with_spin_orbit_eV": 0.0, "states_at_fermi_level_with_spin_orbit_per_eV_per_atom": 0.48, "dimensions_of_bonding": 3, "is_polar": false, "nearest_neighbours_Å": {"Ga–Sn": 3.04, "In–Ga": 3.06, "In–In": 3.27, "In–Sn": 3.33}, "neighbours": {"In1": "4 In at 3.27 Å and 8 Sn (4 at 3.40 and 4 at 3.44 Å) [cuboctahedron]", "In2": "4 Ga (2 at 3.06 and 2 at 3.16 Å), 2 In at 3.27 Å and 6 Sn (2 at 3.33 and 4 at 3.44 Å)", "Ga": "4 Sn (2 at 3.04 and 2 at 3.05 Å) and 4 In (2 at 3.06 and 2 at 3.16 Å)", "Sn1": "8 In (4 at 3.33 and 4 at 3.44 Å) and 4 Sn at 3.35 Å [cuboctahedron]", "Sn2": "4 Ga (2 at 3.04 and 2 at 3.05 Å), 2 Sn at 3.35 Å and 6 In (2 at 3.40 and 4 at 3.44 Å)"}, "shortest_distances_of_other_pairs_Å": {"Ga–Ga": 3.44}, "lowest_mixture_of_other_formulas": [{"formula": "In", "share_of_atoms": 0.375}, {"formula": "Sn", "share_of_atoms": 0.375}, {"formula": "Ga", "share_of_atoms": 0.25}], "energy_above_that_mixture_meV_per_atom": 131}, "notes_on_the_results": {"notes": ["Started from a learned potential's guess instead, DFT relaxes the crystal into another form, which isn't clearly lower.", "No moments survive from a start with parallel spins."]}, "run_times": {"relaxation_and_ground_state": ["The learned potential PET-MAD, first guess at the structure, which DFT may not use (8 atoms): 13 s on 4 vCPUs (AMD EPYC).", "r²SCAN single point, 6 runs (8 atoms): from 10 s (147 k-points, light settings) to 16 s (200 k-points, spin-polarised, light settings) on 4 vCPUs (AMD EPYC), summing to 76 s.", "r²SCAN relaxation, 4 runs (8 atoms): from 14 s (240 k-points, 7 steps) to 30 s (480 k-points, 12 steps) on 16 vCPUs (AMD EPYC), summing to 82 s.", "r²SCAN relaxation, 2 runs (8 atoms, 72 k-points, 4 steps): 12 to 13 s each on 4 vCPUs (AMD EPYC).", "r²SCAN single point with band energies (8 atoms, 240 k-points, bands at 220 k-points): 11 s on 16 vCPUs (AMD EPYC).", "r²SCAN single point with density of states (8 atoms, 144 k-points, 1,152-point k-mesh for the density of states): 10 s on 16 vCPUs (AMD EPYC).", "r²SCAN+SOC single point with density of states (8 atoms, 144 k-points, 1,152-point k-mesh for the density of states): 26 s on 16 vCPUs (AMD EPYC).", "Together these used 42 vCPU-minutes."]}}